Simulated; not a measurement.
{"formula": "CdSe", "space_group": "P6_3mc", "property": "the optical frequencies, with the atoms that move in each", "method": {"name": "lattice dynamics at Γ, starting from the crystal as relaxed in r²SCAN0", "program": "our DFT code", "run_in": "r²SCAN0", "as_run": ["Our DFT code calculated the vibrations at Γ by perturbation theory in r²SCAN0, for the relaxed crystal."], "in_general": "The harmonic frequencies at the zone centre of the primitive cell are calculated in the ground state's own method and magnetic order, for a metal or an insulator. They leave out the longitudinal shift, anharmonicity and the rest of the zone, so they can't show that a crystal is stable. Against 15 or more crystals' measurements, r²SCAN's and HSE06's highest frequency was typically 2 or 3% off, more if soft. Our DFT code gives the force constants, or VASP the forces on displaced atoms, from which our own scripts take them. The scripts impose the crystal's symmetry and the acoustic sum rule, and find the modes."}, "notes": ["Our DFT code calculated the vibrations at Γ by perturbation theory in r²SCAN0, for the relaxed crystal."], "structure": {"cell": {"a": 4.326, "c": 7.044}, "sites": [["Cd", "2b", "1/3", "2/3", 0], ["Se", "2b", "1/3", "2/3", 0.3762]], "relaxed_in": "r²SCAN0", "starting_structure": "a measured one from the Crystallography Open Database"}, "values": {"lowest_optical_vibration_at_Γ_in_cm⁻¹": 36, "highest_vibration_at_Γ_without_the_longitudinal_shift_in_cm⁻¹": 190}, "notes_on_the_results": {"notes": ["Optical vibrations at Γ in cm⁻¹, each with the element that has the largest share of its kinetic energy: 36 (×2, 66% Cd), 126 (87% Cd), 164 (59% Se), 169 (×2, 59% Se), 172 (×2, 66% Se), 190 (87% Se). In a polar crystal these are the transverse frequencies.", "Each element's frequency in cm⁻¹, if one of its atoms moved in every primitive cell, all in step, with the other atoms held, as a root mean square over sites and directions: Cd 112 and Se 143. The root mean square of all the frequencies at Γ, with the three acoustic ones as zero, is 128 cm⁻¹."]}, "run_times": {"this_calculation": ["Our DFT code, r²SCAN0 DFPT Γ-point phonons with their ground state (4 atoms, 245 k-points): 1.9 min on 32 vCPUs (AMD EPYC)."]}}